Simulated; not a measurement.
{"formula": "Fe2MnAl", "space_group": "I4mm", "property": "vacancy", "of": {"defect": "Al vacancy", "charge": 0}, "method": {"name": "r²SCAN supercell, relaxed in a fixed cell", "program": "dft", "known_error": "In 25 pure metals the vacancy's energy was 0.3 eV from the measured one on average and up to 1.1 eV off; no alloy or metallic compound was checked, and of magnetic compounds only two oxides, whose O vacancies were 0.3 and 0.9 eV too high."}, "notes": ["It is in an antiferromagnetic supercell of 64 atoms that repeats every 10.2 Å.", "In the compound the chemical potential of Al is at most its element's, and wherever it is lower, the vacancy costs less by as much.", "The remaining notes are on the crystal's structure and ground state.", "r²SCAN puts the magnetic metals Cr, Fe and Co too low in energy beside many of their compounds, so one that has been made can seem unstable, most of all where that element is among its competing phases.", "A non-collinear magnetic order, of which none was calculated, may be lower.", "r²SCAN can give a metal moments that are too large, or that the real one lacks, and can choose the wrong order."], "caution": "The crystal's structure or ground state is in some doubt; see the notes after the results.", "values": {"formation_energy_with_its_atom_put_in_its_element_eV": 2.33, "the_same_with_no_atom_moved_eV": 2.71, "element_as": "fcc Al (space group Fm-3m)", "change_of_net_moment_muB": 0.1}, "structure": {"cell": {"a": 3.622, "c": 7.718}, "sites": [["Fe", "4b", 0, 0.5, 0], ["Mn", "2a", 0, 0, 0.2472], ["Al", "2a", 0, 0, 0.7485]], "relaxed_in": "r²SCAN", "starting_structure": "a calculated one from the Materials Project"}, "ground_state": {"method": "r²SCAN", "program": "dft", "energy_above_hull_meV_per_atom": 85, "magnetic_order": "antiferromagnetic"}, "notes_on_the_results": {"notes": ["Relaxing moves the nearest atoms: 4 Mn by 0.26 Å inwards on average; 8 Fe by 0.03 Å outwards on average.", "A learned potential (PET-OMat) gave DFT its first guess, and found no other low minimum by pushing the atoms around this vacancy.", "The remaining notes are on the crystal's structure and ground state.", "The crystal's structure is within 0.1 Å of space group I4/mmm.", "The crystal's relaxation began in space group Fm-3m with 4 atoms in the primitive cell, and didn't keep that symmetry.", "Another structure of this formula, one from the Materials Project in space group F-43m, lies 71 meV per atom below the crystal."]}, "run_times": {"this_property": ["The learned potential PET-OMat, relaxations of a supercell with a vacancy (63 atoms, 1 defect position): 23 s on 16 vCPUs (AMD EPYC).", "r²SCAN relaxation in a fixed cell, 2 runs (3×3×3 k-mesh, spin-polarised, 6 steps): 76 s (64 atoms) and 1.8 min (63 atoms) on 16 vCPUs (AMD EPYC).", "r²SCAN single point, 3 runs (spin-polarised): from 12 s (8 atoms, 1,600 k-points) to 3.7 min (63 atoms, 200 k-points) on 16 vCPUs (AMD EPYC), summing to 4.9 min.", "r²SCAN single point (8 atoms, 216 k-points, spin-polarised): 7 s on 4 vCPUs (AMD EPYC).", "Together these used 2.2 vCPU-hours.", "Its runs, timed or not, include those on the perfect crystal, but not any shared ones behind its element's energy."]}}